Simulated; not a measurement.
{"formula": "KI", "space_group": "Fm-3m", "property": "a first look at the mean thermal expansion and, from orthorhombic up, each axis's", "method": {"name": "quasi-harmonic phonons in a learned potential, starting from the crystal as relaxed in r²SCAN+rVV10", "program": "the learned potential PET-OMat", "settings": {"potential": "PET-OMat"}, "run_in": "PET-OMat", "by_quantity": ["bulk modulus: PET-OMat, Reuss's bound at 300 K, on a structure that the potential relaxed and DFT didn't", "Grüneisen parameter, linear thermal expansion: PET-OMat, quasi-harmonic to first order, on a structure that the potential relaxed and DFT didn't, at 300 K", "heat capacity: PET-OMat, quasi-harmonic to first order, at constant pressure, on a structure that the potential relaxed and DFT didn't, at 300 K"], "in_general": "The potential, not DFT, relaxes the crystal, whose phonons are calculated with it pulled and pushed. Grüneisen's relation gives the expansion, at the volume of 0 K. A potential's phonons can change erratically with strain. Which axis expands most is often wrong. The potential gives the forces and stresses. Our own scripts relax the crystal and take its compliance and force constants by finite differences, phonopy interpolates those, and the scripts sum over the modes.", "caveats": ["This first-order formula was chosen here over the full quasi-harmonic one because it matched measured expansions better, and this crystal may have been among those compared."]}, "notes": ["Thermal expansion, quasi-harmonic to first order, in the learned potential PET-OMat, which learned PBE. The potential itself relaxed the crystal, to 46.39 Å³ per atom, and every value here is for that structure, which DFT didn't relax. The phonons are on a dense mesh, with the crystal pulled and pushed a little. It leaves out electrons, spins, defects, melting and other changes of phase, and any anharmonicity beyond the modes' shift with strain."], "values": {"mean_linear_thermal_expansion_at_300_K_by_a_learned_potential_in_10⁻⁶/K": 50.9, "mean_linear_thermal_expansion_from_300_to_1000_K_by_a_learned_potential_in_10⁻⁶/K": null, "mean_Grüneisen_parameter_at_300_K_by_a_learned_potential": 1.76, "thermal_pressure_coefficient_at_300_K_by_a_learned_potential_in_MPa/K": 1.54, "Reuss_bulk_modulus_at_300_K_by_a_learned_potential_in_GPa": "8.6 (and 10.4 at 0 K without vibrations)", "heat_capacity_at_constant_pressure_at_300_K_by_a_learned_potential_in_J/(K·mol_of_atoms)": 26.7, "thermal_expansion_along_a_at_300_K_by_a_learned_potential_in_10⁻⁶/K": 50.9, "thermal_expansion_along_b_at_300_K_by_a_learned_potential_in_10⁻⁶/K": 50.9, "thermal_expansion_along_c_at_300_K_by_a_learned_potential_in_10⁻⁶/K": 50.9}, "structure": {"cell": {"a": 7.006}, "sites": [["K", "4a", 0, 0, 0], ["I", "4b", 0.5, 0.5, 0.5]], "relaxed_in": "r²SCAN+rVV10", "starting_structure": "a measured one from the Crystallography Open Database"}, "notes_on_the_results": {"notes": ["At 300 K the mean linear coefficient is 50.9 × 10⁻⁶/K. The mean coefficient is 46.4 at 100 K and 50.1 at 200 K. By 400 K its mean length has changed by over 1.7%, beyond which this first-order theory isn't trusted. At face value, and if the crystal stays solid, it gives an average of 51.3 from 300 to 1000 K, which isn't counted as a result. The modes and the stiffness are kept as at 0 K, so a real crystal's coefficient usually rises further when hot.", "At 300 K the coefficient is the mean Grüneisen parameter, 1.76, times the heat capacity, 0.88 J/(K cm³), over three times the bulk modulus, 10.1 GPa by Reuss's bound, all at the volume that zero-point motion gives at 0 K. The first two multiply to the thermal pressure coefficient, by which the pressure rises at fixed volume: 1.54 MPa/K.", "The lower half of the modes, at 42 cm⁻¹ on average and with 88% of their kinetic energy on I, have a Grüneisen parameter of 1.11, and add 16.2 × 10⁻⁶/K to the mean coefficient. For the upper half (91 cm⁻¹, 88% on K) those are 2.41 and 34.7.", "Zero-point motion changes the static crystal's volume by +0.83%, and warming to 300 K by a further +3.93%. That takes the bulk modulus from the static crystal's 10.4 GPa to 8.6. The heat capacity at 300 K is 24.7 J/(K·mol of atoms) at constant volume, and 26.7 at constant pressure."]}, "run_times": {"this_calculation": ["The learned potential PET-OMat, relaxation (2 atoms): 12 s on 4 vCPUs (AMD EPYC).", "The learned potential PET-OMat, relaxation, and quasi-harmonic phonons in supercells (2-atom unit cell): 24 s on 4 vCPUs (AMD EPYC).", "Together these used 2.4 vCPU-minutes."]}}